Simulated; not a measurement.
{"formula": "HfMn2SiC", "space_group": "Cmcm", "property": "magnetic ground state among collinear orders", "method": {"name": "r²SCAN", "program": "dft", "known_error": "On metals of V to Ni other than oxides and halides in our tests, it told rightly whether a magnet has a net moment or is an antiferromagnet in 82 of 96, made strong magnets' net moments 14% too large on average, and gave moments to 13 of 22 that have no magnetic order. Its competing phases and elements may have used any of our builds. Put on one zero, their energies agreed within 0.13 meV per atom in nine of ten, but about one magnetic run in fifty ended in another state."}, "notes": ["The moments are spins alone, and a site's is that within a sphere whose radius is about 0.4 of its atom's shortest bond.", "The values with spin–orbit coupling rest on a further run, with no atom moved and the spins started along c. All the others leave it out.", "Plain r²SCAN's moments in the antiferromagnetic metals that we tested were about right where the measured ones are large, but 1 to 2 μB too high where those are about 2 μB or less. Plain r²SCAN also gives moments, small or large, to many metals that have no magnetic order."], "caution": "Some of these results are doubtful; see the notes after them.", "structure": {"cell": {"a": 3.399, "b": 10.715, "c": 6.917}, "sites": [["Hf", "4c", 0, 0.4654, 0.25], ["Mn", "8f", 0, 0.1664, 0.0552], ["Si", "4c", 0, 0.7414, 0.25], ["C", "4a", 0, 0, 0]], "relaxed_in": "r²SCAN", "starting_structure": "a calculated one from the Alexandria database"}, "values": {"magnetic_order": "antiferromagnetic", "kind_of_order_is_decided_in_this_method": true, "net_moment_μB_per_formula_unit": 0.0, "site_moments_μB": {"Mn": [1.72, -1.72], "Si": [0.08, -0.08]}, "with_spin_orbit": {"sizes_of_spin_moments_μB": {"Mn": 1.71}}, "without_it_on_the_same_k_points": {"sizes_of_spin_moments_μB": {"Mn": 1.72}}, "list_of_orders": [{"order": "the ground state's order (spins opposed in none of the Mn–Mn pairs at 2.57 Å, none at 2.64 Å and all at 3.61 Å)", "energy_meV_per_magnetic_atom": -26}, {"order": "parallel spins", "energy_meV_per_magnetic_atom": 0}, {"order": "spins opposed in none of the Mn–Mn pairs at 2.57 Å, all at 2.64 Å and none at 3.61 Å", "energy_meV_per_magnetic_atom": 11.2}, {"order": "spins opposed in none of the Mn–Mn pairs at 2.57 Å, all at 2.64 Å and all at 3.61 Å", "energy_meV_per_magnetic_atom": 15.9}, {"order": "spins opposed in all of the Mn–Mn pairs at 2.57 Å, all at 2.64 Å and all at 3.61 Å", "energy_meV_per_magnetic_atom": 57}]}, "ground_state": {"method": "r²SCAN", "program": "dft", "energy_above_hull_meV_per_atom": 200}, "notes_on_the_results": {"notes": ["By their coarse meshes of k-points, the list's energies can be several meV off.", "Spins are parallel out to 3.40 Å, and opposed in all of the Mn–Mn pairs at 3.65 Å and in none at 4.22 Å. The spins form (010) layers 1.8 to 3.6 Å apart, two up and two down.", "This is the lowest state found from 19 collinear starts. The list's distances and energies, per Mn, are from rougher runs with fewer k-points, on the structure relaxed from parallel spins. With the two compared states relaxed and with the full k-points, this state lies 34 meV per Mn below parallel spins. The list leaves out further states, from +26 up."]}}